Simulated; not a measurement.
{"formula": "RbAu3Tl4", "space_group": "P4/mmm", "property": "relaxed structure and formation energy", "method": {"name": "r²SCAN", "program": "our DFT code", "known_error": "On alloys and other crystals with few anions or none in our tests, it missed measured formation enthalpies by 0.05 eV per atom and volumes by 1.5% on average. Its competing phases and elements may have used any of our builds. Put on one zero, their energies agreed within 0.13 meV per atom in nine of ten, but about one magnetic run in fifty ended in another state."}, "notes": ["A learned potential took the relaxation's first steps, and DFT finished it. No distortion of lower symmetry was looked for, except any that an order of spins or orbitals brings, so the crystal may be unstable against one.", "The values with spin–orbit coupling rest on a further run, with no atom moved. All the others leave it out. In our tests on six compounds, our DFT code and VASP differed by 0.01 eV per atom on average in the coupling's effect on the formation energy.", "The hull is built from a list of measured and predicted phases of these elements, in the same method. Most of those were relaxed by a learned potential and then loosely by DFT, which in a few left the potential's cell as it was.", "In our tests the cohesive energies of 22 transition metals missed by 0.4 eV per atom on average, and a compound carries its elements' errors in proportion.", "Without spin–orbit coupling, which lowers free atoms of Tl, Pb, Bi and Po, the cohesive energy is too high.", "The states at the Fermi level are averaged over about 0.1 eV.", "A label such as Au1 counts that element's sites, in the structure's order.", "The formation energy is relative to bcc Rb, fcc Au and hcp Tl.", "Our list of phases has no other structure of this formula, so none was compared."], "values": {"formation_energy_eV_per_atom": -0.151, "energy_above_hull_meV_per_atom": 15, "cohesive_energy_eV_per_atom": 2.57, "band_gap_eV": 0.0, "states_at_fermi_level_per_eV_per_atom": 0.41, "unenhanced_sommerfeld_coefficient_mJ_per_K2_per_mol_of_atoms": 0.96, "density_g_per_cm3": 10.88, "volume_Å3_per_atom": 28.5, "magnetic_order": "none", "formation_energy_with_spin_orbit_eV_per_atom": -0.13, "band_gap_with_spin_orbit_eV": 0.0, "states_at_fermi_level_with_spin_orbit_per_eV_per_atom": 0.43, "dimensions_of_bonding": 3, "is_polar": false, "nearest_neighbours_Å": {"Au–Au": 2.75, "Au–Tl": 2.95, "Rb–Au": 3.77}, "neighbours": {"Rb": "8 Au at 3.77 Å and 8 Tl at 3.87 Å", "Au1": "8 Tl at 2.99 Å [cube]", "Au2": "1 Au at 2.75 Å, 4 Tl at 2.95 Å and 4 Rb at 3.77 Å", "Tl": "4 Au (2 at 2.95 and 2 at 2.99 Å), 5 Tl (1 at 3.33 and 4 at 3.51 Å) and 2 Rb at 3.87 Å"}, "lowest_mixture_of_other_formulas": [{"formula": "RbAu4Tl6", "space_group": "P-6m2", "share_of_atoms": 0.688, "formation_energy_eV_per_atom": -0.141, "structure_is_by_analogy": true}, {"formula": "RbAu2Tl2", "space_group": "C2/m", "share_of_atoms": 0.312, "formation_energy_eV_per_atom": -0.219, "structure_is_by_analogy": true}], "energy_above_that_mixture_meV_per_atom": 15}, "structure": {"cell": {"a": 4.961, "c": 9.263}, "sites": [["Rb", "1a", 0, 0, 0], ["Au", "1b", 0, 0, 0.5], ["Au", "2h", 0.5, 0.5, 0.1485], ["Tl", "4i", 0, 0.5, 0.3201]], "relaxed_in": "r²SCAN", "before_relaxation": {"source": "a calculated one from the Alexandria database", "space_group": "P4/mmm", "cell": {"a": 4.947, "c": 9.708}, "sites": [["Rb", "1a", 0, 0, 0], ["Au", "1b", 0, 0, 0.5], ["Au", "2h", 0.5, 0.5, 0.143], ["Tl", "4i", 0, 0.5, 0.3201]]}}, "notes_on_the_results": {"notes": ["The relaxed crystal is itself among the listed phases, one from Alexandria.", "No lower state came from starting with parallel spins."]}, "run_times": {"relaxation_and_ground_state": ["The learned potential PET-MAD, first guess at the structure, which DFT may not use (8 atoms): 15 s on 4 vCPUs (AMD EPYC).", "Our DFT code, r²SCAN single point, 5 runs (8 atoms): from 11 s (150 k-points, light settings) to 23 s (384 k-points) on 4 vCPUs (Intel Xeon), summing to 73 s.", "Our DFT code, r²SCAN relaxation (8 atoms, 192 k-points, 7 steps): 47 s on 4 vCPUs (Intel Xeon).", "Our DFT code, r²SCAN single point with band energies (8 atoms, 192 k-points, bands at 123 k-points): 12 s on 16 vCPUs (Intel Xeon).", "Our DFT code, r²SCAN single point with density of states (8 atoms, 72 k-points, 576-point k-mesh for the density of states): 17 s on 4 vCPUs (Intel Xeon).", "Our DFT code, r²SCAN+SOC single point with density of states (8 atoms, 72 k-points, 576-point k-mesh for the density of states): 21 s on 16 vCPUs (Intel Xeon).", "Together these used 19 vCPU-minutes."]}}